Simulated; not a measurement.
{"formula": "DyMn2Si2", "space_group": "I4/mmm", "property": "orbital make-up of the electronic states", "method": {"name": "r²SCAN, with Löwdin's projections of the states", "program": "our DFT code", "known_error": "In our tests on 61 crystals, our DFT code and VASP agreed within 0.05 eV on a centre and 1 point on a share nine times in ten, but another choice of orbitals often changes a share by 10 to 60% of itself, and typically moves a centre by 0.1 eV, or by 0.3 for an early metal's d and 0.7 for a metal's p."}, "notes": ["Our DFT code projects the states on free atoms' orbitals, made orthogonal by Löwdin's method, and our own script averages over energy, so counts and shares are approximate.", "A shell's centre is the mean energy of the middle 80% of its filled states, over all its element's atoms, and its marks are the means around their 10% and 90% points. Its count includes its share of the bonds, so a formally empty shell has one too.", "Energies are from the Fermi level, and states are counted down to −12 eV, or −17 for Dy 5d and Si 3p. A shell may have gaps between its marks, so its centre is a mean and needn't be a level. Weight in a distant band can pull a mark far out, and the centre too.", "Densities of states are of both spins, and are converged to about 5%, except beside narrow peaks and in dips. Those at the Fermi level are averaged over about 0.1 eV, so beside a steep edge they take in its tail.", "The rest of the states lies in shells that aren't named, such as most elements' outer s, or in no orbital, as between the atoms. Most metals' empty p shells aren't projected on, so their neighbours' counts and shares take in part of that weight.", "The d shell of Dy is wide enough to take in part of the neighbours' states, so its weight in the filled states and at the Fermi level can be too high.", "The remaining notes are on the crystal's structure and ground state.", "Dy is calculated as trivalent, with its 4f electrons held in the core, so their moment and levels are left out. Its PAW file is pslibrary's, regenerated with an added f projector that was set by agreement with VASP.", "r²SCAN can give a metal moments that are too large, or that the real one lacks, and can choose the wrong order."], "structure": {"cell": {"a": 3.876, "c": 10.464}, "sites": [["Dy", "2a", 0, 0, 0], ["Mn", "4d", 0, 0.5, 0.25], ["Si", "4e", 0, 0, 0.3825]], "relaxed_in": "r²SCAN", "starting_structure": "a calculated one from the Materials Project"}, "values": {"filled_shells": {"Dy 5d": {"electrons_per_atom": 2.3, "centre_eV": -2.76, "lower_mark_eV": -8.0, "upper_mark_eV": -0.4}, "Mn 3d": {"electrons_per_atom": 5.9, "centre_eV": -2.16, "lower_mark_eV": -4.1, "upper_mark_eV": -0.7}, "Si 3p": {"electrons_per_atom": 3.1, "centre_eV": -3.33, "lower_mark_eV": -6.0, "upper_mark_eV": -1.3}}, "states_at_the_fermi_level_per_eV_per_atom": 0.38, "mean_states_per_eV_per_atom_in_ranges_from_the_fermi_level": {"−1.5 to 0 eV": 0.74, "−0.3 to 0 eV": 0.47, "0 to 0.3 eV": 0.39, "0 to 1.5 eV": 0.56}, "shares_at_the_fermi_level_percent": {"Mn 3d": 63, "Dy 5d": 17, "Si 3p": 11, "the rest": 10}, "states_at_the_fermi_level_per_eV_per_atom_of_its_element": {"Dy 5d": 0.31, "Mn 3d": 0.59, "Si 3p": 0.1}}, "ground_state": {"method": "r²SCAN", "program": "our DFT code", "energy_above_hull_meV_per_atom": 0, "magnetic_order_without_4f_moments": "antiferromagnetic"}, "notes_on_the_results": {"notes": ["Within 1.5 eV of the Fermi level the density of states, per eV and atom and averaged over about 0.1 eV, is highest (1.04) at −1.40 eV. Within 1.5 eV of the Fermi level it is lowest (0.25) at +0.50 eV."]}, "run_times": {"this_property": ["Our DFT code, r²SCAN single point with density of states (10 atoms, 324 k-points, 2,023-point k-mesh for the density of states, spin-polarised): 13 s on 16 vCPUs (AMD EPYC)."]}}